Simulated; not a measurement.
{"formula": "Y3Fe2Ge4", "space_group": "C2/m", "property": "altermagnetism and spin splitting", "method": {"name": "r²SCAN", "program": "dft", "known_error": "Its classing of a given order agreed with a second analysis for all 137 antiferromagnets in our tests, so it is as sure as the calculated order and structure."}, "notes": ["In the calculated order, spins are opposed in half of the Fe–Fe pairs at 3.13 Å and in all at 4.20 Å. The real crystal's pattern can be another.", "The remaining notes are on the crystal's structure and ground state.", "r²SCAN puts the magnetic metals Cr, Fe and Co too low in energy beside many of their compounds, so one that has been made can seem unstable, most of all where that element is among its competing phases.", "A non-collinear magnetic order, of which none was calculated, may be lower.", "r²SCAN can give a metal moments that are too large, or that the real one lacks, and can choose the wrong order."], "caution": "The crystal's structure or ground state is in some doubt; see the notes after the results.", "values": {"is_altermagnet": false, "largest_spin_moment_within_a_sphere_μB": 2.44}, "structure": {"cell": {"a": 10.763, "b": 4.196, "c": 8.161, "beta": 108.6}, "sites": [["Y", "2a", 0, 0, 0], ["Y", "4i", 0.3744, 0, 0.3062], ["Fe", "4i", 0.3155, 0, 0.6439], ["Ge", "4i", 0.097, 0, 0.4036], ["Ge", "4i", 0.2907, 0, 0.9239]], "relaxed_in": "r²SCAN", "starting_structure": "a calculated one from the Alexandria database"}, "ground_state": {"method": "r²SCAN", "program": "dft", "energy_above_hull_meV_per_atom": 40, "magnetic_order": "antiferromagnetic"}, "notes_on_the_results": {"notes": ["It isn't an altermagnet, since a translation takes one spin's atoms to the other's, which makes the two spins' bands the same at every k-point. None of the orders that were searched is one.", "The remaining notes are on the crystal's structure and ground state.", "In its magnetic order, a distortion strains the crystal by up to 0.2% and shifts atoms by up to 0.03 Å, which is averaged out in the structure that is given."]}}